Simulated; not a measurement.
{"formula": "C7H6N4Zn", "space_group": "C2/c", "property": "dielectric response", "method": {"name": "r²SCAN perturbation theory for the field, and r²SCAN+rVV10 finite displacements for the vibrations, at 0 K", "program": "dft"}, "notes": ["Harmonic stretches of bonds to H lie several per cent above the real ones.", "Any group that turns in the real crystal, and would add to the static permittivity, is held here in one orientation.", "The indices and the reflectance, at normal incidence, hold well below the gap and above the vibrations, and the polarisability is by Clausius and Mossotti's relation. A single permittivity is a mean over directions, and the single index and the reflectance follow from the mean electronic permittivity. The principal indices are listed lowest first, and the birefringence is their spread.", "Tensors have x along a and y in the plane of a and b, and a Born tensor is that of the atom at its site's listed position, with a row for each direction of the field. An element's sites are numbered in the structure's order.", "The listed frequencies are harmonic, at Γ and transverse, with each degenerate set given once. Stability away from Γ wasn't calculated.", "The remaining notes are on the crystal's structure and ground state.", "The gap in r²SCAN+rVV10 is typically 20 to 30% too narrow, by our tests."], "caution": "Some of these results are doubtful; see the notes after them.", "values": {"static_permittivity": 2.98, "electronic_permittivity": 2.53, "ionic_permittivity": 0.45, "refractive_index": 1.59, "principal_refractive_indices": [1.527, 1.57, 1.675], "birefringence": 0.148, "reflectance_below_the_gap": 0.052, "electronic_polarisability_Å3_per_formula_unit": 17.0, "static_permittivity_tensor": [[3.24, 0, 0.03], [0, 2.76, 0], [0.03, 0, 2.94]], "electronic_permittivity_tensor": [[2.8, 0, -0.01], [0, 2.33, 0], [-0.01, 0, 2.46]], "born_charges_e": [{"site": "Zn", "mean": 2.01, "tensor": [[2.26, 0, -0.09], [0, 1.75, 0], [0.01, 0, 2.01]]}, {"site": "C1", "mean": 0.26, "tensor": [[0.21, 0, 0.15], [0, 0.31, 0], [0.05, 0, 0.24]]}, {"site": "C2", "mean": -0.16, "tensor": [[-0.03, 0.29, 0.13], [0.15, -0.17, 0.01], [0.16, 0, -0.29]]}, {"site": "C3", "mean": 0.05, "tensor": [[-0.06, 0.01, -0.04], [0.06, 0.05, 0.19], [0.27, 0.33, 0.16]]}, {"site": "C4", "mean": 0.1, "tensor": [[0.46, 0.26, -0.01], [0.08, -0.08, 0.15], [-0.27, -0.06, -0.08]]}, {"site": "N1", "mean": -0.65, "tensor": [[-1.27, -0.35, 0.14], [-0.36, -0.41, 0.22], [0, 0.16, -0.28]]}, {"site": "N2", "mean": -0.64, "tensor": [[-0.41, -0.36, -0.42], [-0.08, -0.77, -0.42], [-0.35, -0.38, -0.73]]}, {"site": "H1", "mean": -0.02, "tensor": [[-0.07, -0.08, 0], [-0.12, 0.01, 0.05], [0.03, -0.01, 0.01]]}, {"site": "H2", "mean": 0.1, "tensor": [[0.03, -0.03, 0.11], [-0.02, 0.18, -0.03], [0.1, -0.03, 0.08]]}, {"site": "H3", "mean": 0.09, "tensor": [[0.1, -0.01, 0.05], [-0.01, 0.15, -0.12], [0.04, -0.1, 0.01]]}], "infrared_active_frequencies_cm-1": [91, 107, 141, 147, 187, 218, 246, 255, 287, 319, 327, 363, 412, 630, 644, 680, 686, 729, 758, 826, 836, 842, 858, 918, 1027, 1029, 1031, 1032, 1085, 1092, 1148, 1178, 1217, 1252, 1252, 1305, 1342, 1362, 1397, 1399, 1425, 1443, 1468, 1580, 1587, 3025, 3065, 3204, 3205, 3211, 3211], "permittivity_that_each_adds": [0.0, 0.0, 0.02, 0.05, 0.08, 0.0, 0.01, 0.1, 0.02, 0.05, 0.0, 0.01, 0.02, 0.0, 0.01, 0.0, 0.0, 0.01, 0.01, 0.0, 0.0, 0.0, 0.0, 0.0, 0.0, 0.0, 0.0, 0.0, 0.01, 0.01, 0.0, 0.0, 0.0, 0.0, 0.0, 0.0, 0.0, 0.0, 0.0, 0.0, 0.0, 0.0, 0.0, 0.0, 0.0, 0.0, 0.0, 0.0, 0.0, 0.0, 0.0], "other_optical_frequencies_cm-1": [45, 81, 90, 116, 155, 155, 172, 197, 206, 235, 240, 295, 304, 307, 354, 416, 636, 647, 683, 684, 734, 763, 830, 834, 846, 864, 919, 1027, 1029, 1031, 1035, 1086, 1094, 1143, 1169, 1212, 1250, 1254, 1299, 1343, 1366, 1386, 1391, 1426, 1440, 1470, 1581, 1588, 3024, 3065, 3204, 3205, 3214, 3214], "highest_polar_longitudinal_frequency_cm-1": 3212}, "structure": {"cell": {"a": 9.575, "b": 14.187, "c": 7.054, "beta": 118.6}, "sites": [["Zn", "4e", 0, 0.0217, 0.25], ["C", "4e", 0, 0.7179, 0.25], ["C", "8f", 0.1469, 0.3407, 0.8223], ["C", "8f", 0.2166, 0.4009, 0.9999], ["C", "8f", 0.2445, 0.3495, 0.7278], ["N", "8f", 0.1353, 0.0904, 0.1579], ["N", "8f", 0.1538, 0.0582, 0.9901], ["H", "8f", 0.0128, 0.2358, 0.8813], ["H", "8f", 0.1804, 0.4171, 0.12], ["H", "8f", 0.2337, 0.317, 0.5827]], "relaxed_in": "r²SCAN+rVV10", "starting_structure": "a measured one from the Crystallography Open Database"}, "ground_state": {"method": "r²SCAN+rVV10", "program": "dft", "energy_above_hull_meV_per_atom": 208, "magnetic_order": "none"}, "notes_on_the_results": {"notes": ["Light that passes straight through the layers has indices of 1.570 and 1.675, which differ by 0.105.", "For a field straight across the layers the static permittivity is 2.76. Of the 0.45 that the ions add to the mean permittivity, 0.10 comes from the vibration at 255 cm⁻¹ (kinetic energy 41% Zn, 26% N and 25% C), 0.08 from that at 187 cm⁻¹ (58% N, 22% Zn and 19% C) and 0.05 from that at 147 cm⁻¹ (50% C, 27% N and 18% Zn). The polar vibrations' mean frequency, weighted by what each adds and taken over inverse squares, is 226 cm⁻¹.", "The lowest optical vibration's kinetic energy is 64% C, 13% Zn, 12% N and 10% H, and the highest one's 91% H.", "The lowest vibration at Γ, at 45 cm⁻¹, is too near zero to tell whether the crystal would distort.", "The structure's symmetry forbids piezoelectricity."], "on_the_method": {"known_error": "In our tests against measurements, in r²SCAN, electronic permittivities of main-group and closed-shell compounds were typically 4% too high (65 crystals), and static ones under 20 were 4% off (85, mostly measured at room temperature), but no tested crystal was molecular or hydrogen-bonded."}}, "run_times": {"this_property": ["r²SCAN+rVV10 finite-difference Γ-point phonons with their ground state (36 atoms, 24 k-points): 7.0 min on 16 vCPUs (Intel Xeon).", "r²SCAN DFPT permittivity and Born charges with their ground state (36 atoms, 24 k-points, further k-points of its own for the field's response): 27 s on 16 vCPUs (Intel Xeon).", "Together these used 2.0 vCPU-hours."]}}